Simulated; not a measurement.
{"material": "P6₃/mmc Ti₂InN(10-11) on Ccce AuSn₄(010)", "family": "joints between two conductors", "design": {"substrate": "AuSn4", "film": "Ti2InN", "fit": 1}, "method": "One abrupt interface between two stoichiometric slabs in vacuum, at 0 K, with the film strained to the substrate. Indices are on the axes of each space group's standard setting. Each crystal was relaxed beforehand in r²SCAN+rVV10 in VASP. The learned potential PET-MAD ranked its faces and endings, and with D3 chose the arrangement, and but for magnetic metals and some other magnets set the film's thinning and inner displacements and each slab's far face, which DFT holds as they are. r²SCAN+rVV10 in our DFT code (PAW, 480 eV, dipole correction) relaxed up to 6 Å on each side of the interface, and the same atoms of each slab alone, for up to three pairs of endings. The values are those of the pair with the highest work of separation less the cost of its two cuts, which is the potential's less what the bare slabs gain in DFT.", "check_against_measurements": {"summary": "The works were compared with published values for 30 pairs. The 6 pairs of solid elements, whose values rest on estimated surface energies, were 0.27 J/m² off (root mean square), but the 24 of a metal on a carbide, nitride or boride, mostly measured as liquid drops and then raised by 28% (the median by which the solid metals' calculated surface energies exceed their liquids' measured surface tensions), were 1.3 J/m² too high on average, and their differences hardly beat predicting none (1.15 against 1.26 J/m²). The work functions of 41 faces, nearly all of elements, were 0.31 eV off, and 0.11 eV too low on average. Works between other compounds, and the distance, are unchecked. About a fifth of the library was added after this comparison: most of its magnets, ordered alloys and semimetals, every crystal of over 24 atoms, and those with Pr, Nd or a noble gas.", "properties": {"work of separation": {"bar": "missed, with an error in a change of 1.18 J/m², against a bar of 0.45 and 1.44 for predicting no change", "least_change_taken_as_resolved": "1.45 J/m²"}, "contact potential": {"bar": "missed, with an error in a change of 0.41 eV, against a bar of 0.30 and 0.82 for predicting no change", "least_change_taken_as_resolved": "0.45 eV"}}}, "warnings": ["Nothing tests how far the two crystals would react in time, or whether this interface could be grown. Other faces, endings or oxygen contents can give very different values."], "caution": "Some of these results are doubtful; see the notes after them.", "substrate": {"formula": "AuSn4", "space_group": "Ccce", "lattice_lengths_A": [6.533, 11.803, 6.516], "face": "(010)", "cells_in_the_ending": 1, "outer_planes_before_relaxing": "Au, Sn₄ at 1.5 Å (the cut goes through a plane of Au₂, and leaves it partly filled, with Au)", "on_the_relaxed_bare_face": "each element's outermost atom lies at a depth of 0.0 Å for Au and 0.4 Å for Sn", "bare_work_function_eV": 4.36}, "film": {"formula": "Ti2InN", "space_group": "P6_3/mmc", "lattice_lengths_A": [3.065, 3.065, 13.999], "face": "(10-11)", "cells_in_the_ending": 1, "outer_planes_before_relaxing": "In, Ti at 0.4 Å, TiN at 1.0 Å, Ti at 1.3 Å", "on_the_relaxed_bare_face": "each element's outermost atom lies at a depth of 0.0 Å for In, 0.7 Å for Ti and 1.2 Å for N", "note": "The lattice lengths are the unstrained crystal's, and the bare levels the strained film's.", "bare_work_function_eV": 3.89}, "fit": "3 cells of Ti₂InN(10-11) on 3 of AuSn₄(010), with [1-210] along [101], in 127.7 Å² and 180 atoms; the film is strained by +0.4% and −2.9% in the plane and +1.4% along its normal", "values": {"work_of_separation_J_per_m2": 1.6, "shortest_distance_across_A": 2.69, "contact_potential_eV": -0.47}, "standard_errors": {}, "definitions": {"work_of_separation_J_per_m2": "The energy to part the interface into two relaxed slabs, with the film still strained.", "shortest_distance_across_A": "The shortest distance between an atom of the substrate and one of the film.", "contact_potential_eV": "The film's work function less the substrate's, on the bare faces that join."}, "search": ["the learned potential PET-MAD, with D3's dispersion, relaxed 32 placings of 2 pairs of endings, and has a work of separation of 1.82 J/m² for this one", "AuSn₄ ends, before relaxing and in one cell of its face, in Au, Sn₄ at 1.5 Å (the cut goes through a plane of Au₂, and leaves it partly filled, with Au)", "Ti₂InN ends, before relaxing and in one cell of its face, in In, Ti at 0.4 Å, TiN at 1.0 Å, Ti at 1.3 Å"], "other_endings": ["in the same DFT with Ti₂InN ending in InN, Ti at 0.6 Å, TiN at 1.2 Å, Ti at 1.5 Å, which ranks 0.54 J/m² behind: contact potential −0.16 eV and work of separation 1.07 J/m², with a bare work function of 4.20 eV for Ti₂InN and N–Sn nearest across (its joined cell's furthest atom, of Au, moved 2.39 Å; less sure, for a rearranged joined cell and a slab that may have changed form)"], "bonding": "shortest distance across 2.69 Å (In–Au, the film's atom first); contacts within 1.17 times their covalent radii and 0.7 Å of both atoms' shortest: In–Au 1.6 per nm² at 2.69–2.70 Å, Ti–Sn 15.7 per nm² at 2.76–3.39 Å, Ti–Au 6.3 per nm² at 2.76–3.37 Å, In–Sn 4.7 per nm² at 2.86–3.27 Å", "structure": {"cell_A": [[6.516, 6.533, 0.0], [-13.031, 6.533, 0.0], [0.0, 0.0, 38.4]], "symbols": "Au Sn Sn Sn Sn Sn Sn Sn Sn Au Au Sn Sn Sn Sn Sn Sn Sn Sn Au Au Sn Sn Sn Sn Sn Sn Sn Sn Au Au Sn Sn Sn Sn Sn Sn Sn Sn Au Au Sn Sn Sn Sn Sn Sn Sn Sn Au Au Sn Sn Sn Sn Sn Sn Sn Sn Au N In Ti Ti N Ti Ti In N In Ti Ti N Ti Ti In N In Ti Ti N Ti Ti In N In Ti Ti N Ti Ti In N In Ti Ti N Ti Ti In N In Ti Ti N Ti Ti In N In Ti Ti N Ti Ti In N In Ti Ti N Ti Ti In N In Ti Ti N Ti Ti In N In Ti Ti N Ti Ti In N In Ti Ti N Ti Ti In N In Ti Ti N Ti Ti In N In Ti Ti N Ti Ti In N In Ti Ti N Ti Ti In N In Ti Ti N Ti Ti In", "substrate_atoms": 60, "positions_from_the_learned_potential_A": [[-6.52, 6.52, 7.17], [-8.33, 4.67, 7.62], [-4.71, 8.38, 7.61], [-1.86, 8.36, 7.56], [-4.66, 11.23, 7.55], [-7.59, 5.46, 10.42], [-5.44, 7.62, 10.42], [-2.18, 8.73, 10.45], [-4.34, 10.88, 10.45], [-6.52, 9.8, 11.97], [-3.26, 6.53, 11.97], [-1.37, 6.16, 13.81], [-5.39, 11.92, 13.63], [-2.14, 10.79, 13.54], [-4.24, 8.73, 13.34], [-0.4, 8.55, 15.19], [-4.83, 11.52, 16.47], [-6.9, 6.41, 16.21], [-4.34, 8.37, 16.21], [-2.11, 10.59, 16.32], [-6.52, 13.06, 7.17], [-8.33, 11.2, 7.62], [1.81, 1.85, 7.61], [-8.38, 8.36, 7.56], [1.85, 4.7, 7.55], [5.44, 5.46, 10.42], [1.08, 1.08, 10.42], [-8.7, 8.73, 10.45], [2.18, 4.35, 10.45], [0.0, 3.27, 11.97], [-9.77, 6.53, 11.97], [-7.41, 7.31, 13.39], [1.42, 5.18, 13.58], [-8.44, 10.06, 14.03], [-11.0, 8.44, 13.79], [-7.29, 9.73, 16.73], [1.27, 3.69, 16.21], [4.24, 6.16, 16.93], [-9.74, 7.61, 16.81], [3.32, 3.72, 17.98], [-0.0, 6.52, 7.17], [-1.82, 4.67, 7.62], [1.81, 8.38, 7.61], [-1.86, 1.82, 7.56], [-4.66, 4.7, 7.55], [-1.07, 5.46, 10.42], [1.08, 7.62, 10.42], [-2.18, 2.19, 10.45], [-4.34, 4.35, 10.45], [-6.52, 3.27, 11.97], [3.26, 6.53, 11.97], [4.97, 6.52, 14.12], [-5.17, 5.24, 13.56], [-1.59, 2.96, 14.24], [2.1, 8.62, 13.59], [0.31, 0.94, 17.65], [-3.27, 5.24, 15.93], [0.06, 6.24, 17.14], [-4.03, 2.14, 17.06], [-1.43, 3.38, 17.06], [-4.5, 4.25, 30.99], [3.49, 7.12, 31.23], [6.28, 6.5, 30.44], [-6.14, 3.72, 30.23], [-6.99, 11.09, 29.96], [-3.46, 3.21, 29.77], [-5.08, 11.36, 29.21], [-6.63, 6.39, 29.07], [-5.19, 2.77, 28.66], [-1.67, 1.39, 28.46], [-7.53, 11.63, 27.94], [-4.74, 4.48, 27.55], [-5.56, 11.84, 27.28], [2.3, 8.32, 27.1], [-5.78, 9.88, 26.63], [-7.33, 4.91, 26.33], [-3.77, 3.51, 26.01], [4.13, 6.47, 25.8], [-6.09, 12.35, 25.36], [-5.49, 3.04, 24.92], [-6.31, 10.42, 24.69], [-2.78, 2.55, 24.46], [-8.68, 6.27, 24.03], [-5.88, 5.63, 23.62], [2.03, 8.61, 23.37], [-0.94, 0.67, 23.11], [-6.82, 10.92, 22.73], [-4.04, 3.8, 22.28], [-4.87, 11.15, 22.08], [3.01, 7.61, 21.81], [-7.25, 7.01, 21.44], [-6.64, 4.22, 20.95], [-3.04, 2.81, 20.74], [4.88, 5.72, 20.37], [-5.35, 11.64, 20.12], [1.71, 8.91, 19.77], [-7.75, 7.52, 19.52], [-2.08, 1.73, 19.23], [-8.11, 5.69, 18.73], [-5.2, 4.92, 18.27], [-0.16, 8.61, 30.99], [1.31, 4.95, 31.23], [4.11, 4.32, 30.44], [-1.8, 8.07, 30.23], [-9.16, 8.91, 29.96], [0.88, 7.57, 29.77], [-7.25, 9.18, 29.21], [-2.28, 10.74, 29.07], [-0.85, 7.12, 28.66], [2.68, 5.75, 28.46], [-9.71, 9.45, 27.94], [-0.4, 8.84, 27.55], [-7.74, 9.66, 27.28], [0.12, 6.14, 27.1], [-7.95, 7.7, 26.63], [-2.98, 9.26, 26.33], [0.57, 7.86, 26.01], [1.96, 4.3, 25.8], [-8.26, 10.17, 25.36], [-1.15, 7.4, 24.92], [-8.48, 8.24, 24.69], [1.56, 6.91, 24.46], [-4.34, 10.62, 24.03], [-1.54, 9.99, 23.63], [-0.15, 6.43, 23.38], [3.42, 5.05, 23.12], [-8.99, 8.75, 22.74], [0.29, 8.16, 22.31], [-7.04, 8.97, 22.07], [0.84, 5.44, 21.82], [-9.42, 4.84, 21.44], [-2.29, 8.59, 20.97], [1.3, 7.16, 20.76], [2.67, 3.58, 20.57], [-7.54, 9.47, 20.07], [-0.46, 6.73, 19.82], [-9.94, 5.34, 19.51], [2.29, 6.22, 19.14], [-3.73, 10.0, 18.73], [-0.78, 9.26, 18.31], [-2.33, 6.43, 30.99], [-0.86, 2.77, 31.23], [1.93, 2.15, 30.44], [-3.97, 5.9, 30.23], [-11.33, 6.74, 29.96], [-1.29, 5.39, 29.77], [-9.42, 7.01, 29.21], [-4.45, 8.56, 29.07], [-3.02, 4.94, 28.66], [0.5, 3.57, 28.46], [-11.88, 7.28, 27.94], [-2.57, 6.66, 27.55], [-9.91, 7.49, 27.28], [-2.05, 3.96, 27.1], [-10.12, 5.53, 26.63], [-5.16, 7.08, 26.33], [-1.6, 5.69, 26.01], [-0.21, 2.12, 25.8], [-10.44, 8.0, 25.36], [-3.32, 5.22, 24.92], [-10.65, 6.06, 24.69], [-0.61, 4.73, 24.46], [-6.51, 8.45, 24.04], [-3.71, 7.8, 23.62], [-2.32, 4.25, 23.36], [1.22, 2.86, 23.18], [-11.16, 6.57, 22.74], [-1.87, 5.96, 22.27], [-9.21, 6.8, 22.06], [-1.33, 3.27, 21.79], [-5.08, 9.18, 21.43], [-4.44, 6.36, 20.87], [-0.87, 4.95, 20.71], [0.54, 1.41, 20.5], [-9.71, 7.31, 20.07], [-2.54, 4.46, 19.55], [-5.58, 9.71, 19.5], [0.21, 3.99, 19.19], [-5.95, 7.87, 18.69], [-2.91, 7.09, 18.35]], "relaxed_positions_A": [[-6.52, 6.52, 7.17], [-8.33, 4.67, 7.62], [-4.71, 8.38, 7.61], [-1.86, 8.36, 7.56], [-4.66, 11.23, 7.55], [-7.59, 5.46, 10.42], [-5.44, 7.62, 10.42], [-2.18, 8.73, 10.45], [-4.34, 10.88, 10.45], [-6.52, 9.8, 11.97], [-3.26, 6.53, 11.97], [-1.39, 6.06, 13.79], [-5.39, 11.91, 13.57], [-2.12, 10.79, 13.56], [-4.22, 8.76, 13.31], [-0.44, 8.46, 15.15], [-4.8, 11.47, 16.41], [-6.94, 6.46, 16.29], [-4.36, 8.3, 16.21], [-2.09, 10.56, 16.35], [-6.52, 13.06, 7.17], [-8.33, 11.2, 7.62], [1.81, 1.85, 7.61], [-8.38, 8.36, 7.56], [1.85, 4.7, 7.55], [5.44, 5.46, 10.42], [1.08, 1.08, 10.42], [-8.7, 8.73, 10.45], [2.18, 4.35, 10.45], [0.0, 3.27, 11.97], [-9.77, 6.53, 11.97], [-7.43, 7.25, 13.43], [1.43, 5.2, 13.59], [-8.41, 10.04, 14.06], [-11.03, 8.47, 13.73], [-7.3, 9.73, 16.79], [1.21, 3.67, 16.21], [4.21, 6.19, 16.97], [-9.84, 7.64, 16.9], [3.3, 3.75, 18.02], [-0.0, 6.52, 7.17], [-1.82, 4.67, 7.62], [1.81, 8.38, 7.61], [-1.86, 1.82, 7.56], [-4.66, 4.7, 7.55], [-1.07, 5.46, 10.42], [1.08, 7.62, 10.42], [-2.18, 2.19, 10.45], [-4.34, 4.35, 10.45], [-6.52, 3.27, 11.97], [3.26, 6.53, 11.97], [4.98, 6.47, 14.12], [-5.17, 5.25, 13.5], [-1.66, 2.91, 14.2], [2.04, 8.59, 13.54], [0.27, 0.96, 17.72], [-3.35, 5.23, 15.92], [0.15, 6.27, 17.19], [-4.05, 2.1, 17.1], [-1.48, 3.41, 17.09], [-4.51, 4.26, 31.02], [3.48, 7.13, 31.26], [6.27, 6.51, 30.47], [-6.15, 3.72, 30.26], [-6.99, 11.1, 29.99], [-3.47, 3.22, 29.8], [-5.09, 11.36, 29.24], [-6.63, 6.39, 29.1], [-5.2, 2.77, 28.7], [-1.67, 1.39, 28.49], [-7.54, 11.63, 27.98], [-4.75, 4.49, 27.58], [-5.57, 11.84, 27.31], [2.29, 8.32, 27.13], [-5.78, 9.89, 26.66], [-7.33, 4.91, 26.37], [-3.78, 3.51, 26.05], [4.13, 6.48, 25.83], [-6.1, 12.36, 25.4], [-5.5, 3.04, 24.95], [-6.31, 10.42, 24.72], [-2.78, 2.55, 24.49], [-8.69, 6.28, 24.05], [-5.89, 5.64, 23.65], [2.02, 8.62, 23.4], [-0.96, 0.67, 23.15], [-6.84, 10.93, 22.77], [-4.05, 3.81, 22.31], [-4.88, 11.16, 22.09], [3.0, 7.62, 21.83], [-7.27, 7.03, 21.46], [-6.66, 4.24, 20.99], [-3.07, 2.82, 20.76], [4.86, 5.74, 20.41], [-5.37, 11.65, 20.14], [1.68, 8.93, 19.79], [-7.8, 7.54, 19.52], [-2.09, 1.76, 19.28], [-8.11, 5.67, 18.8], [-5.21, 4.91, 18.3], [-0.16, 8.61, 31.02], [1.31, 4.95, 31.26], [4.1, 4.33, 30.47], [-1.8, 8.08, 30.26], [-9.16, 8.92, 29.99], [0.88, 7.57, 29.8], [-7.26, 9.19, 29.24], [-2.29, 10.74, 29.1], [-0.85, 7.12, 28.7], [2.67, 5.75, 28.49], [-9.71, 9.46, 27.98], [-0.4, 8.84, 27.58], [-7.74, 9.67, 27.31], [0.12, 6.15, 27.13], [-7.95, 7.71, 26.66], [-2.99, 9.27, 26.37], [0.57, 7.87, 26.05], [1.96, 4.3, 25.83], [-8.27, 10.18, 25.4], [-1.15, 7.4, 24.95], [-8.49, 8.24, 24.72], [1.56, 6.91, 24.49], [-4.35, 10.63, 24.05], [-1.55, 10.0, 23.67], [-0.16, 6.43, 23.41], [3.41, 5.06, 23.16], [-9.0, 8.76, 22.78], [0.28, 8.16, 22.34], [-7.06, 8.99, 22.08], [0.82, 5.45, 21.84], [-9.44, 4.86, 21.45], [-2.31, 8.61, 21.0], [1.28, 7.18, 20.77], [2.65, 3.59, 20.62], [-7.56, 9.48, 20.07], [-0.48, 6.75, 19.83], [-9.98, 5.36, 19.51], [2.28, 6.21, 19.2], [-3.73, 10.0, 18.76], [-0.8, 9.25, 18.32], [-2.34, 6.44, 31.02], [-0.86, 2.77, 31.26], [1.93, 2.15, 30.47], [-3.98, 5.9, 30.26], [-11.33, 6.74, 29.99], [-1.29, 5.39, 29.8], [-9.43, 7.01, 29.24], [-4.46, 8.57, 29.1], [-3.03, 4.95, 28.7], [0.5, 3.57, 28.49], [-11.88, 7.28, 27.98], [-2.57, 6.66, 27.58], [-9.91, 7.49, 27.31], [-2.05, 3.97, 27.13], [-10.12, 5.53, 26.66], [-5.16, 7.09, 26.37], [-1.61, 5.69, 26.05], [-0.21, 2.12, 25.83], [-10.44, 8.0, 25.4], [-3.33, 5.22, 24.95], [-10.66, 6.07, 24.72], [-0.61, 4.73, 24.49], [-6.52, 8.46, 24.05], [-3.72, 7.81, 23.65], [-2.32, 4.25, 23.4], [1.21, 2.87, 23.22], [-11.17, 6.58, 22.78], [-1.88, 5.98, 22.31], [-9.23, 6.82, 22.08], [-1.36, 3.28, 21.83], [-5.1, 9.19, 21.45], [-4.47, 6.39, 20.93], [-0.89, 4.97, 20.74], [0.5, 1.42, 20.58], [-9.74, 7.33, 20.08], [-2.59, 4.5, 19.63], [-5.61, 9.75, 19.5], [0.16, 3.99, 19.24], [-5.95, 7.86, 18.74], [-2.93, 7.09, 18.36]], "largest_force_eV_per_A": 0.034}, "notes_on_the_results": {"warnings": ["The joined cell has rearranged, moving an atom of Sn in AuSn₄ by 2.6 Å, and another search could end elsewhere.", "In the joined cell, through much of the slab of AuSn₄, some distances between neighbours have changed by about 0.7 Å beyond any strain, so it may no longer have the structure that is named."]}, "run_times": ["structure search with the learned potential PET-MAD and D3 (180 atoms): 264 s on 16 vCPUs (Intel Xeon).", "r²SCAN+rVV10 relaxation of a slab in our DFT code, 5 runs (60 to 180 atoms): 134 to 1,335 s each on 16 vCPUs (Intel Xeon).", "r²SCAN+rVV10 single point of a slab in our DFT code, 5 runs (60 to 180 atoms): 83 to 462 s each on 16 vCPUs (Intel Xeon)."]}